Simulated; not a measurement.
{"formula": "BaBi2O5", "space_group": "Cmcm", "property": "Seebeck coefficient against doping and temperature", "of": {"carriers": "holes"}, "method": {"name": "Boltzmann equation at a constant relaxation time, on HSE06's bands with spin–orbit coupling, as our own script fitted them to its levels and r²SCAN's", "program": "The DFT code and BoltzTraP2 26.3.1", "known_error": "In our tests on five undoped semimetals at 300 K, it had the wrong sign in two, and missed the measured coefficients by 8 to 79 μV/K, while it gave another, Fe₂VAl, a false gap of about 1 eV. In later tests with the DFT code on ScAs and WSi₂, whose bands overlap by over 1 eV, it had the right signs, and missed their small coefficients by up to 7 μV/K. In our tests on 16 doped crystals with gaps under 1 eV in r²SCAN, it missed 66 measured coefficients by 20 μV/K in the median, and nine in ten by under 70. Our checks add no k-points between the lines that a note describes, so a value can occasionally be off by several times what they show, above all where many bands cross near an edge, as in a supercell."}, "notes": ["Each mass is that of one parabolic band with as many holes and the same conductivity or Seebeck coefficient. Those are of the holes alone, and count the undoped crystal's own among them.", "The values without an axis are for grains of all orientations side by side.", "While one sign of carrier conducts, the coefficient depends on how the relaxation time changes with energy, and not on its length. The second set of values has scattering in proportion to the density of states, which in doped crystals missed measurements by more, nearly always falling short, and sometimes had the wrong sign. Among undoped semimetals it had the measured sign in CoSi, NbP, NbAs, TaAs and ScAs, but on r²SCAN's bands not in Fe₂VAl.", "Doping only moves the Fermi level in the static crystal's bands, which is crude at 10²¹ per cm³. Phonon drag and polarons are left out, and whether the crystal can be so doped or so heated isn't calculated."], "caution": "Some of these results are doubtful; see the notes after them.", "values": {"net_doping_per_cm3": [1e+18, 1e+19, 1e+20, 1e+21], "seebeck_coefficient_microvolt_per_K": {"300 K": [-6, null, null, 42], "600 K": [-7, 6, null, 81], "900 K": [-7, -2, 45, 105]}, "seebeck_coefficient_with_scattering_by_density_of_states_microvolt_per_K": {"300 K": [-38, -31, null, -24], "600 K": [null, null, null, null], "900 K": [null, null, -34, null]}, "seebeck_coefficient_by_axis_microvolt_per_K": {"a": {"300 K": [83, 104, 80, 93], "600 K": [21, 38, 132, 153], "900 K": [12, 20, 96, 181]}, "b": {"300 K": [null, null, 125, 41], "600 K": [-38, -28, 72, 76], "900 K": [-22, -18, 23, 91]}, "c": {"300 K": [null, null, null, 35], "600 K": [null, null, null, 70], "900 K": [-7, -3, 42, 91]}}, "conductivity_over_relaxation_time_1e18_per_ohm_m_s": {"300 K": [null, null, null, 44], "600 K": [8.9, 8.9, 11, 40], "900 K": [15, 15, 15, 36]}, "conductivity_over_relaxation_time_by_axis_1e18_per_ohm_m_s": {"a": {"300 K": [0.93, 1.1, 3.1, 14], "600 K": [2.2, 2.2, 3.0, 16], "900 K": [4.5, 4.5, 4.8, 17]}, "b": {"300 K": [1.9, 1.7, 2.9, 18], "600 K": [3.9, 3.8, 3.9, 15], "900 K": [6.0, 6.0, 5.9, 13]}, "c": {"300 K": [null, null, null, 100], "600 K": [null, null, null, 88], "900 K": [33, 33, 34, 78]}}, "undoped_seebeck_coefficient_microvolt_per_K": {"300 K": -9, "600 K": -8, "900 K": -8}, "undoped_seebeck_coefficient_with_scattering_by_density_of_states_microvolt_per_K": {"300 K": -38, "600 K": null, "900 K": null}, "undoped_seebeck_coefficient_by_axis_microvolt_per_K": {"a": {"300 K": 80, "600 K": 19, "900 K": 11}, "b": {"300 K": null, "600 K": -39, "900 K": -23}, "c": {"300 K": null, "600 K": null, "900 K": -8}}, "undoped_conductivity_over_relaxation_time_1e18_per_ohm_m_s": {"300 K": null, "600 K": 8.9, "900 K": 15}, "undoped_conductivity_over_relaxation_time_by_axis_1e18_per_ohm_m_s": {"a": {"300 K": 0.92, "600 K": 2.2, "900 K": 4.5}, "b": {"300 K": 2.0, "600 K": 3.9, "900 K": 6.0}, "c": {"300 K": null, "600 K": null, "900 K": 33}}, "undoped_carriers_of_each_sign_per_cm3": {"300 K": 1.3e+19, "600 K": 4.6e+19, "900 K": 1.1e+20}, "fermi_level_below_the_valence_band_top_eV": {"300 K": [0.01, 0.02, 0.1, 0.26], "600 K": [0.0, 0.01, 0.06, 0.23], "900 K": [-0.02, -0.02, 0.02, 0.2]}, "conductivity_mass_in_electron_masses": {"300 K": [null, null, null, 0.65], "600 K": [0.35, 0.36, 0.39, 0.71], "900 K": [0.53, 0.53, 0.55, 0.81]}, "seebeck_mass_in_electron_masses": {"300 K": [null, null, null, 1.4], "600 K": [0.97, 0.97, null, 1.4], "900 K": [1.2, 1.2, 1.2, 1.5]}, "highest_power_factor_over_relaxation_time_1e10_W_per_m_K2_s": {"300 K": null, "600 K": null, "900 K": 40}, "doping_at_that_power_factor_per_cm3": {"300 K": null, "600 K": null, "900 K": 1e+21}, "seebeck_coefficient_at_that_power_factor_microvolt_per_K": {"300 K": null, "600 K": null, "900 K": 105}, "with_a_coefficient_of_at_least_100_microvolt_per_K": {"highest_power_factor_over_relaxation_time_1e10_W_per_m_K2_s": {"300 K": null, "600 K": null}, "doping_at_that_power_factor_per_cm3": {"300 K": null, "600 K": null}, "seebeck_coefficient_at_that_power_factor_microvolt_per_K": {"300 K": null, "600 K": null}}, "overlap_of_these_bands_eV": 0.04}, "structure": {"cell": {"a": 4.299, "b": 11.765, "c": 11.184}, "sites": [["Ba", "4c", 0, 0.0956, 0.25], ["Bi", "8f", 0, 0.3629, 0.0569], ["O", "4c", 0, 0.3268, 0.25], ["O", "8f", 0, 0.1778, 0.5104], ["O", "8f", 0, 0.4522, 0.611]], "relaxed_in": "r²SCAN", "starting_structure": "a calculated one from the Alexandria database"}, "ground_state": {"method": "r²SCAN", "program": "dft", "energy_above_hull_meV_per_atom": 79, "magnetic_order": "none"}, "notes_on_the_results": {"notes": ["The bands are r²SCAN's, corrected by a fit to HSE06's own levels at 36 k-points. Near the edges the fit misses a point that is left out of it by about 5 meV, on average.", "The bands have an overlap of 0.04 eV, against an overlap of 0.07 eV in r²SCAN with spin–orbit coupling. A narrow gap or an overlap can change much with the method, and these results with it. HSE06 was made self-consistent on a thin k-mesh, which can widen a narrow gap by about 0.05 eV.", "Within 0.3 eV of their top, the valence bands have maxima at a point near k = (0.23, 0, 0) (2 valleys). Here k is in the reciprocal axes of the conventional cell. Valleys with a barrier of under 15 meV between them count as one. Where two bands cross, the interpolation can make the crossing look like a valley.", "The sums count the calculated bands' states within 1.2 eV of the band edges, with BoltzTraP2's limit on the Fermi function's argument (fd._FD_XMAX) set to 60. For the second set, our script finds the mean squared velocity at each energy in bins of 0.005 meV, on up to eight randomly shifted k-meshes.", "BoltzTraP2 interpolated the bands from 2,629 k-points that symmetry leaves distinct, and misses further points near the edges by about 1 meV. The crystal's lattice planes lie up to 11.2 Å apart, so each k-point near a band edge was put on a line of 12 across the zone, at right angles to those planes. As a check, the sums were repeated with lines of half as many, and with a Fourier series that is smoother from one line to the next, and on a coarser mesh of the interpolated bands, each time with other random shifts. That changes the given tables of Seebeck coefficients and conductivities by 5% or less, with a coefficient's size taken as at least 86 μV/K and at most 500. Any that it changes by over 5%, or doesn't give, is null, as is an axis's coefficient wherever its conductivity is. So is any mass or power factor that rests on one, or itself changes by over 10%, or whose best doping isn't settled.", "If the real crystal has a gap, even HSE06 may leave it too narrow or closed, since the structure was relaxed without one, which can move the bonds that set it.", "The undoped crystal's own electrons and holes change the coefficient by 10 μV/K or more up to 10¹⁹ per cm³ at 300 K, up to 10²⁰ at 600 K and up to 10²¹ at 900 K, and the second set's often at heavier doping and lower temperature too. Those values, of which some even have their sign reversed, hang on the overlap, and on giving electrons and holes the same relaxation time.", "The undoped values hang on the overlap, and the coefficient above all on the assumption that electrons and holes have the same relaxation time.", "The highest power factor is sought among the dopings of 10¹⁷ to 10²¹ per cm³ that give the coefficient the carriers' own sign, and leave the Fermi level within 0.5 eV of the overlap. At 900 K it is still rising at one of those limits.", "The remaining notes are on the crystal's structure and ground state.", "Learned potentials relaxed some other structures of this formula and put them higher, and DFT didn't calculate them, so one may still be lower.", "The ground state's bands, in r²SCAN, touch or overlap only slightly, and that functional can close a real gap."]}, "run_times": {"this_property": ["r²SCAN+SOC single point with band energies, 10 runs (16 atoms, 192 k-points): from 27 s (bands at 6 k-points) to 63 s (bands at 84 k-points) on 16 vCPUs (AMD EPYC), summing to 8.3 min.", "Gaussian-process model of a hybrid's correction to the bands, 3 runs: 2 s each on 4 vCPUs (AMD EPYC), summing to 6 s.", "HSE06+SOC single point with band energies, 2 runs (16 atoms, 12 k-points, light settings): 1.8 min (bands at 12 k-points) and 2.2 min (bands at 18 k-points) on 16 vCPUs (AMD EPYC).", "r²SCAN+SOC single point with band energies, 19 runs (16 atoms, 192 k-points): from 1.8 min to 5.3 min (both of those: bands at 108 k-points) on 16 vCPUs (Intel Xeon), summing to 61 min.", "BoltzTraP2, band interpolation and Boltzmann transport, 4 runs (16 atoms, 4 bands): from 39 s to 89 s (both of those: 2,629 irreducible k-points) on 4 vCPUs (Intel Xeon), summing to 4.6 min.", "BoltzTraP2, band interpolation and search for valleys (16 atoms, 4 bands, 589 irreducible k-points): 14 s on 4 vCPUs (Intel Xeon).", "Together these used 20 vCPU-hours."]}}